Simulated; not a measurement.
{"series": "on α-cristobalite SiO₂(101) with 4.9 single silanols per nm²: a precursor of Si binds at O–H and loses Me as CH₄", "what_changes": "the rest of the precursor", "about": "These values are gathered from the members' own records, and the series may have further members that aren't given here. A pair of members is compared in the methods that have both. The methods disagree on it if two put it in opposite orders, each by more than any stated margin, and it's otherwise too close to tell if one is within that margin. Signs are counted likewise. A percentage is null where the mean size is within the margin. Agreement between methods doesn't show that they're right.", "quantities": [{"quantity": "the barrier from the lowest earlier minimum on the surface to the saddle, in eV", "methods_and_checks": ["Plane-wave PAW DFT on slabs in VASP 6.6.1, with no zero-point terms. A learned potential proposed the structures, r²SCAN+rVV10 converged them, and any other method is a single point on those. This sort of step missed our check against measurements. Against 4 measured apparent activation energies, of silanes with silica's OH and of water with Al–CH₃, with zero-point terms added, r²SCAN+rVV10 was off by 0.27 eV on average (31% of their mean size), and too low in 2. On the same structures the error was 0.26 eV (30%) in HSE06-D3(BJ), 0.28 eV (33%) in rev-vdW-DF2, 0.48 eV (56%) in RPBE. Of 5 differences over 0.3 eV between those cases, r²SCAN+rVV10 had the right sign in 3, and was off by 0.45 eV (55%) on average. One reference was measured in supercritical CO₂, and one is our slope through two measured rates. No barrier of a metal precursor, or on a nitride, was checked. As a rough test of energies, one molecule's ligand exchanges in r²SCAN+rVV10 released this share of a whole cycle's measured heat, which includes the film's condensation: 72% for Al₂O₃. These checks, and any counts of repeated searches, are from calculations in our DFT code, another code. On our DFT code's structures for 81 cases, VASP's barriers and energies differed from that code's by a mean 0.016 eV in r²SCAN+rVV10 (1.4% of their mean size), by 0.009 eV or less in HSE06-D3(BJ) and RPBE (under 1%), and by 0.031 eV in rev-vdW-DF2 (3%). In the 38 quickest of 64 cases that were repeated whole, r²SCAN+rVV10's values differed by a median 0.013 eV (1%). But three of those searches ended with another path or site, and had values up to fourfold, or 1.5 eV, apart. RPBE has no dispersion term, so can put a state that dispersion binds, as it does a large adsorbed molecule, far too high. The methods' agreement is therefore also counted without it. A value “on a cluster” is a hybrid's on the slab, corrected to the named method on a cluster that is cut from it, and so isn't independent of that hybrid's."], "members": [{"member": "SiMe₃(NHSiMe₃)", "r²SCAN+rVV10": 1.82, "CCSD(T) on a cluster": 2.05, "HSE06-D3(BJ)": 1.9, "rev-vdW-DF2": 1.74, "RPBE": 1.98, "ωB97M-V on a cluster": 1.97}, {"member": "SiMe₄", "r²SCAN+rVV10": 1.8, "CCSD(T) on a cluster": 2.01, "HSE06-D3(BJ)": 1.91, "rev-vdW-DF2": 1.69, "RPBE": 2.07, "ωB97M-V on a cluster": 1.91}], "agreement": {"margin": 0.03, "all methods but CCSD(T) on a cluster and RPBE and ωB97M-V on a cluster": {"on_each_member's_sign": {"agree": 2, "disagree": 0}, "on_each_pair's_order": {"agree": 0, "disagree": 0, "too_close_to_tell": 1}}, "all methods": {"on_each_member's_sign": {"agree": 2, "disagree": 0}, "on_each_pair's_order": {"agree": 0, "disagree": 1}}, "HSE06-D3(BJ) against r²SCAN+rVV10": {"on_each_member's_sign": {"agree": 2, "disagree": 0}, "on_each_pair's_order": {"agree": 0, "disagree": 0, "too_close_to_tell": 1}, "mean_difference": 0.095, "mean_absolute_difference_as_percent_of_the_mean_size": 5.2, "mean_absolute_difference_in_changes_between_members_as_percent_of_their_mean_size": null}, "rev-vdW-DF2 against r²SCAN+rVV10": {"on_each_member's_sign": {"agree": 2, "disagree": 0}, "on_each_pair's_order": {"agree": 0, "disagree": 0, "too_close_to_tell": 1}, "mean_difference": -0.095, "mean_absolute_difference_as_percent_of_the_mean_size": 5.2, "mean_absolute_difference_in_changes_between_members_as_percent_of_their_mean_size": null}, "CCSD(T) on a cluster against r²SCAN+rVV10": {"on_each_member's_sign": {"agree": 2, "disagree": 0}, "on_each_pair's_order": {"agree": 0, "disagree": 0, "too_close_to_tell": 1}, "mean_difference": 0.22, "mean_absolute_difference_as_percent_of_the_mean_size": 12.2, "mean_absolute_difference_in_changes_between_members_as_percent_of_their_mean_size": null}, "RPBE against r²SCAN+rVV10": {"on_each_member's_sign": {"agree": 2, "disagree": 0}, "on_each_pair's_order": {"agree": 0, "disagree": 0, "too_close_to_tell": 1}, "mean_difference": 0.215, "mean_absolute_difference_as_percent_of_the_mean_size": 11.9, "mean_absolute_difference_in_changes_between_members_as_percent_of_their_mean_size": null}, "ωB97M-V on a cluster against r²SCAN+rVV10": {"on_each_member's_sign": {"agree": 2, "disagree": 0}, "on_each_pair's_order": {"agree": 0, "disagree": 0, "too_close_to_tell": 1}, "mean_difference": 0.13, "mean_absolute_difference_as_percent_of_the_mean_size": 7.2, "mean_absolute_difference_in_changes_between_members_as_percent_of_their_mean_size": null}}}, {"quantity": "the largest rise on the whole way from the reactants to the products, any desorption included, in eV", "methods_and_checks": ["Plane-wave PAW DFT on slabs in VASP 6.6.1, with no zero-point terms. A learned potential proposed the structures, r²SCAN+rVV10 converged them, and any other method is a single point on those. This sort of step missed our check against measurements. Against 4 measured apparent activation energies, of silanes with silica's OH and of water with Al–CH₃, with zero-point terms added, r²SCAN+rVV10 was off by 0.27 eV on average (31% of their mean size), and too low in 2. On the same structures the error was 0.26 eV (30%) in HSE06-D3(BJ), 0.28 eV (33%) in rev-vdW-DF2, 0.48 eV (56%) in RPBE. Of 5 differences over 0.3 eV between those cases, r²SCAN+rVV10 had the right sign in 3, and was off by 0.45 eV (55%) on average. One reference was measured in supercritical CO₂, and one is our slope through two measured rates. No barrier of a metal precursor, or on a nitride, was checked. As a rough test of energies, one molecule's ligand exchanges in r²SCAN+rVV10 released this share of a whole cycle's measured heat, which includes the film's condensation: 72% for Al₂O₃. These checks, and any counts of repeated searches, are from calculations in our DFT code, another code. On our DFT code's structures for 81 cases, VASP's barriers and energies differed from that code's by a mean 0.016 eV in r²SCAN+rVV10 (1.4% of their mean size), by 0.009 eV or less in HSE06-D3(BJ) and RPBE (under 1%), and by 0.031 eV in rev-vdW-DF2 (3%). In the 38 quickest of 64 cases that were repeated whole, r²SCAN+rVV10's values differed by a median 0.013 eV (1%). But three of those searches ended with another path or site, and had values up to fourfold, or 1.5 eV, apart. RPBE has no dispersion term, so can put a state that dispersion binds, as it does a large adsorbed molecule, far too high. The methods' agreement is therefore also counted without it. A value “on a cluster” is a hybrid's on the slab, corrected to the named method on a cluster that is cut from it, and so isn't independent of that hybrid's."], "members": [{"member": "SiMe₃(NHSiMe₃)", "r²SCAN+rVV10": 1.82, "CCSD(T) on a cluster": 2.05, "HSE06-D3(BJ)": 1.9, "rev-vdW-DF2": 1.74, "RPBE": 2.24, "ωB97M-V on a cluster": 1.97}, {"member": "SiMe₄", "r²SCAN+rVV10": 1.8, "CCSD(T) on a cluster": 2.01, "HSE06-D3(BJ)": 1.91, "rev-vdW-DF2": 1.69, "RPBE": 2.3, "ωB97M-V on a cluster": 1.91}], "agreement": {"margin": 0.03, "all methods but CCSD(T) on a cluster and RPBE and ωB97M-V on a cluster": {"on_each_member's_sign": {"agree": 2, "disagree": 0}, "on_each_pair's_order": {"agree": 0, "disagree": 0, "too_close_to_tell": 1}}, "all methods": {"on_each_member's_sign": {"agree": 2, "disagree": 0}, "on_each_pair's_order": {"agree": 0, "disagree": 1}}, "HSE06-D3(BJ) against r²SCAN+rVV10": {"on_each_member's_sign": {"agree": 2, "disagree": 0}, "on_each_pair's_order": {"agree": 0, "disagree": 0, "too_close_to_tell": 1}, "mean_difference": 0.095, "mean_absolute_difference_as_percent_of_the_mean_size": 5.2, "mean_absolute_difference_in_changes_between_members_as_percent_of_their_mean_size": null}, "rev-vdW-DF2 against r²SCAN+rVV10": {"on_each_member's_sign": {"agree": 2, "disagree": 0}, "on_each_pair's_order": {"agree": 0, "disagree": 0, "too_close_to_tell": 1}, "mean_difference": -0.095, "mean_absolute_difference_as_percent_of_the_mean_size": 5.2, "mean_absolute_difference_in_changes_between_members_as_percent_of_their_mean_size": null}, "CCSD(T) on a cluster against r²SCAN+rVV10": {"on_each_member's_sign": {"agree": 2, "disagree": 0}, "on_each_pair's_order": {"agree": 0, "disagree": 0, "too_close_to_tell": 1}, "mean_difference": 0.22, "mean_absolute_difference_as_percent_of_the_mean_size": 12.2, "mean_absolute_difference_in_changes_between_members_as_percent_of_their_mean_size": null}, "RPBE against r²SCAN+rVV10": {"on_each_member's_sign": {"agree": 2, "disagree": 0}, "on_each_pair's_order": {"agree": 0, "disagree": 0, "too_close_to_tell": 1}, "mean_difference": 0.46, "mean_absolute_difference_as_percent_of_the_mean_size": 25.4, "mean_absolute_difference_in_changes_between_members_as_percent_of_their_mean_size": null}, "ωB97M-V on a cluster against r²SCAN+rVV10": {"on_each_member's_sign": {"agree": 2, "disagree": 0}, "on_each_pair's_order": {"agree": 0, "disagree": 0, "too_close_to_tell": 1}, "mean_difference": 0.13, "mean_absolute_difference_as_percent_of_the_mean_size": 7.2, "mean_absolute_difference_in_changes_between_members_as_percent_of_their_mean_size": null}}}, {"quantity": "the saddle's energy from the gas, in eV", "methods_and_checks": ["Plane-wave PAW DFT on slabs in VASP 6.6.1, with no zero-point terms. A learned potential proposed the structures, r²SCAN+rVV10 converged them, and any other method is a single point on those. This sort of step missed our check against measurements. Against 4 measured apparent activation energies, of silanes with silica's OH and of water with Al–CH₃, with zero-point terms added, r²SCAN+rVV10 was off by 0.27 eV on average (31% of their mean size), and too low in 2. On the same structures the error was 0.26 eV (30%) in HSE06-D3(BJ), 0.28 eV (33%) in rev-vdW-DF2, 0.48 eV (56%) in RPBE. Of 5 differences over 0.3 eV between those cases, r²SCAN+rVV10 had the right sign in 3, and was off by 0.45 eV (55%) on average. One reference was measured in supercritical CO₂, and one is our slope through two measured rates. No barrier of a metal precursor, or on a nitride, was checked. As a rough test of energies, one molecule's ligand exchanges in r²SCAN+rVV10 released this share of a whole cycle's measured heat, which includes the film's condensation: 72% for Al₂O₃. These checks, and any counts of repeated searches, are from calculations in our DFT code, another code. On our DFT code's structures for 81 cases, VASP's barriers and energies differed from that code's by a mean 0.016 eV in r²SCAN+rVV10 (1.4% of their mean size), by 0.009 eV or less in HSE06-D3(BJ) and RPBE (under 1%), and by 0.031 eV in rev-vdW-DF2 (3%). In the 38 quickest of 64 cases that were repeated whole, r²SCAN+rVV10's values differed by a median 0.013 eV (1%). But three of those searches ended with another path or site, and had values up to fourfold, or 1.5 eV, apart. RPBE has no dispersion term, so can put a state that dispersion binds, as it does a large adsorbed molecule, far too high. The methods' agreement is therefore also counted without it. A value “on a cluster” is a hybrid's on the slab, corrected to the named method on a cluster that is cut from it, and so isn't independent of that hybrid's."], "members": [{"member": "SiMe₃(NHSiMe₃)", "r²SCAN+rVV10": 0.87, "CCSD(T) on a cluster": 1.03, "HSE06-D3(BJ)": 0.88, "rev-vdW-DF2": 0.85, "RPBE": 2.24, "ωB97M-V on a cluster": 0.94}, {"member": "SiMe₄", "r²SCAN+rVV10": 1.37, "CCSD(T) on a cluster": 1.55, "HSE06-D3(BJ)": 1.42, "rev-vdW-DF2": 1.3, "RPBE": 2.3, "ωB97M-V on a cluster": 1.44}], "agreement": {"margin": 0.03, "all methods but CCSD(T) on a cluster and RPBE and ωB97M-V on a cluster": {"on_each_member's_sign": {"agree": 2, "disagree": 0}, "on_each_pair's_order": {"agree": 1, "disagree": 0}}, "all methods": {"on_each_member's_sign": {"agree": 2, "disagree": 0}, "on_each_pair's_order": {"agree": 1, "disagree": 0}}, "HSE06-D3(BJ) against r²SCAN+rVV10": {"on_each_member's_sign": {"agree": 2, "disagree": 0}, "on_each_pair's_order": {"agree": 1, "disagree": 0}, "mean_difference": 0.03, "mean_absolute_difference_as_percent_of_the_mean_size": 2.7, "mean_absolute_difference_in_changes_between_members_as_percent_of_their_mean_size": 8.0}, "rev-vdW-DF2 against r²SCAN+rVV10": {"on_each_member's_sign": {"agree": 2, "disagree": 0}, "on_each_pair's_order": {"agree": 1, "disagree": 0}, "mean_difference": -0.045, "mean_absolute_difference_as_percent_of_the_mean_size": 4.0, "mean_absolute_difference_in_changes_between_members_as_percent_of_their_mean_size": 10.0}, "CCSD(T) on a cluster against r²SCAN+rVV10": {"on_each_member's_sign": {"agree": 2, "disagree": 0}, "on_each_pair's_order": {"agree": 1, "disagree": 0}, "mean_difference": 0.17, "mean_absolute_difference_as_percent_of_the_mean_size": 15.2, "mean_absolute_difference_in_changes_between_members_as_percent_of_their_mean_size": 4.0}, "RPBE against r²SCAN+rVV10": {"on_each_member's_sign": {"agree": 2, "disagree": 0}, "on_each_pair's_order": {"agree": 1, "disagree": 0}, "mean_difference": 1.15, "mean_absolute_difference_as_percent_of_the_mean_size": 102.7, "mean_absolute_difference_in_changes_between_members_as_percent_of_their_mean_size": 88.0}, "ωB97M-V on a cluster against r²SCAN+rVV10": {"on_each_member's_sign": {"agree": 2, "disagree": 0}, "on_each_pair's_order": {"agree": 1, "disagree": 0}, "mean_difference": 0.07, "mean_absolute_difference_as_percent_of_the_mean_size": 6.2, "mean_absolute_difference_in_changes_between_members_as_percent_of_their_mean_size": 0.0}}}, {"quantity": "the adsorption energy, in eV", "methods_and_checks": ["Plane-wave PAW DFT on slabs in VASP 6.6.1, with no zero-point terms. A learned potential proposed the structures, r²SCAN+rVV10 converged them, and any other method is a single point on those. This sort of step missed our check against measurements. Against 4 measured apparent activation energies, of silanes with silica's OH and of water with Al–CH₃, with zero-point terms added, r²SCAN+rVV10 was off by 0.27 eV on average (31% of their mean size), and too low in 2. On the same structures the error was 0.26 eV (30%) in HSE06-D3(BJ), 0.28 eV (33%) in rev-vdW-DF2, 0.48 eV (56%) in RPBE. Of 5 differences over 0.3 eV between those cases, r²SCAN+rVV10 had the right sign in 3, and was off by 0.45 eV (55%) on average. One reference was measured in supercritical CO₂, and one is our slope through two measured rates. No barrier of a metal precursor, or on a nitride, was checked. As a rough test of energies, one molecule's ligand exchanges in r²SCAN+rVV10 released this share of a whole cycle's measured heat, which includes the film's condensation: 72% for Al₂O₃. These checks, and any counts of repeated searches, are from calculations in our DFT code, another code. On our DFT code's structures for 81 cases, VASP's barriers and energies differed from that code's by a mean 0.016 eV in r²SCAN+rVV10 (1.4% of their mean size), by 0.009 eV or less in HSE06-D3(BJ) and RPBE (under 1%), and by 0.031 eV in rev-vdW-DF2 (3%). In the 38 quickest of 64 cases that were repeated whole, r²SCAN+rVV10's values differed by a median 0.013 eV (1%). But three of those searches ended with another path or site, and had values up to fourfold, or 1.5 eV, apart. RPBE has no dispersion term, so can put a state that dispersion binds, as it does a large adsorbed molecule, far too high. The methods' agreement is therefore also counted without it. A value “on a cluster” is a hybrid's on the slab, corrected to the named method on a cluster that is cut from it, and so isn't independent of that hybrid's."], "members": [{"member": "SiMe₃(NHSiMe₃)", "r²SCAN+rVV10": -0.95, "CCSD(T) on a cluster": -1.02, "HSE06-D3(BJ)": -1.02, "rev-vdW-DF2": -0.9, "RPBE": 0.26, "ωB97M-V on a cluster": -1.02}, {"member": "SiMe₄", "r²SCAN+rVV10": -0.43, "CCSD(T) on a cluster": -0.47, "HSE06-D3(BJ)": -0.49, "rev-vdW-DF2": -0.39, "RPBE": 0.23, "ωB97M-V on a cluster": -0.47}], "agreement": {"margin": 0.03, "all methods but CCSD(T) on a cluster and RPBE and ωB97M-V on a cluster": {"on_each_member's_sign": {"agree": 2, "disagree": 0}, "on_each_pair's_order": {"agree": 1, "disagree": 0}}, "all methods": {"on_each_member's_sign": {"agree": 0, "disagree": 2}, "on_each_pair's_order": {"agree": 0, "disagree": 0, "too_close_to_tell": 1}}, "HSE06-D3(BJ) against r²SCAN+rVV10": {"on_each_member's_sign": {"agree": 2, "disagree": 0}, "on_each_pair's_order": {"agree": 1, "disagree": 0}, "mean_difference": -0.065, "mean_absolute_difference_as_percent_of_the_mean_size": 9.4, "mean_absolute_difference_in_changes_between_members_as_percent_of_their_mean_size": 1.9}, "rev-vdW-DF2 against r²SCAN+rVV10": {"on_each_member's_sign": {"agree": 2, "disagree": 0}, "on_each_pair's_order": {"agree": 1, "disagree": 0}, "mean_difference": 0.045, "mean_absolute_difference_as_percent_of_the_mean_size": 6.5, "mean_absolute_difference_in_changes_between_members_as_percent_of_their_mean_size": 1.9}, "CCSD(T) on a cluster against r²SCAN+rVV10": {"on_each_member's_sign": {"agree": 2, "disagree": 0}, "on_each_pair's_order": {"agree": 1, "disagree": 0}, "mean_difference": -0.055, "mean_absolute_difference_as_percent_of_the_mean_size": 8.0, "mean_absolute_difference_in_changes_between_members_as_percent_of_their_mean_size": 5.8}, "RPBE against r²SCAN+rVV10": {"on_each_member's_sign": {"agree": 0, "disagree": 2}, "on_each_pair's_order": {"agree": 0, "disagree": 0, "too_close_to_tell": 1}, "mean_difference": 0.935, "mean_absolute_difference_as_percent_of_the_mean_size": 135.5, "mean_absolute_difference_in_changes_between_members_as_percent_of_their_mean_size": 105.8}, "ωB97M-V on a cluster against r²SCAN+rVV10": {"on_each_member's_sign": {"agree": 2, "disagree": 0}, "on_each_pair's_order": {"agree": 1, "disagree": 0}, "mean_difference": -0.055, "mean_absolute_difference_as_percent_of_the_mean_size": 8.0, "mean_absolute_difference_in_changes_between_members_as_percent_of_their_mean_size": 5.8}}}, {"quantity": "the reaction energy, in eV", "methods_and_checks": ["Plane-wave PAW DFT on slabs in VASP 6.6.1, with no zero-point terms. A learned potential proposed the structures, r²SCAN+rVV10 converged them, and any other method is a single point on those. This sort of step missed our check against measurements. Against 4 measured apparent activation energies, of silanes with silica's OH and of water with Al–CH₃, with zero-point terms added, r²SCAN+rVV10 was off by 0.27 eV on average (31% of their mean size), and too low in 2. On the same structures the error was 0.26 eV (30%) in HSE06-D3(BJ), 0.28 eV (33%) in rev-vdW-DF2, 0.48 eV (56%) in RPBE. Of 5 differences over 0.3 eV between those cases, r²SCAN+rVV10 had the right sign in 3, and was off by 0.45 eV (55%) on average. One reference was measured in supercritical CO₂, and one is our slope through two measured rates. No barrier of a metal precursor, or on a nitride, was checked. As a rough test of energies, one molecule's ligand exchanges in r²SCAN+rVV10 released this share of a whole cycle's measured heat, which includes the film's condensation: 72% for Al₂O₃. These checks, and any counts of repeated searches, are from calculations in our DFT code, another code. On our DFT code's structures for 81 cases, VASP's barriers and energies differed from that code's by a mean 0.016 eV in r²SCAN+rVV10 (1.4% of their mean size), by 0.009 eV or less in HSE06-D3(BJ) and RPBE (under 1%), and by 0.031 eV in rev-vdW-DF2 (3%). In the 38 quickest of 64 cases that were repeated whole, r²SCAN+rVV10's values differed by a median 0.013 eV (1%). But three of those searches ended with another path or site, and had values up to fourfold, or 1.5 eV, apart. RPBE has no dispersion term, so can put a state that dispersion binds, as it does a large adsorbed molecule, far too high. The methods' agreement is therefore also counted without it. A value “on a cluster” is a hybrid's on the slab, corrected to the named method on a cluster that is cut from it, and so isn't independent of that hybrid's."], "members": [{"member": "SiMe₃(NHSiMe₃)", "r²SCAN+rVV10": -2.13, "CCSD(T) on a cluster": -2.27, "HSE06-D3(BJ)": -2.19, "rev-vdW-DF2": -2.03, "RPBE": -1.28, "ωB97M-V on a cluster": -2.23}, {"member": "SiMe₄", "r²SCAN+rVV10": -1.58, "CCSD(T) on a cluster": -1.69, "HSE06-D3(BJ)": -1.6, "rev-vdW-DF2": -1.48, "RPBE": -1.0, "ωB97M-V on a cluster": -1.67}], "agreement": {"margin": 0.03, "all methods but CCSD(T) on a cluster and RPBE and ωB97M-V on a cluster": {"on_each_member's_sign": {"agree": 2, "disagree": 0}, "on_each_pair's_order": {"agree": 1, "disagree": 0}}, "all methods": {"on_each_member's_sign": {"agree": 2, "disagree": 0}, "on_each_pair's_order": {"agree": 1, "disagree": 0}}, "HSE06-D3(BJ) against r²SCAN+rVV10": {"on_each_member's_sign": {"agree": 2, "disagree": 0}, "on_each_pair's_order": {"agree": 1, "disagree": 0}, "mean_difference": -0.04, "mean_absolute_difference_as_percent_of_the_mean_size": 2.2, "mean_absolute_difference_in_changes_between_members_as_percent_of_their_mean_size": 7.3}, "rev-vdW-DF2 against r²SCAN+rVV10": {"on_each_member's_sign": {"agree": 2, "disagree": 0}, "on_each_pair's_order": {"agree": 1, "disagree": 0}, "mean_difference": 0.1, "mean_absolute_difference_as_percent_of_the_mean_size": 5.4, "mean_absolute_difference_in_changes_between_members_as_percent_of_their_mean_size": 0.0}, "CCSD(T) on a cluster against r²SCAN+rVV10": {"on_each_member's_sign": {"agree": 2, "disagree": 0}, "on_each_pair's_order": {"agree": 1, "disagree": 0}, "mean_difference": -0.125, "mean_absolute_difference_as_percent_of_the_mean_size": 6.7, "mean_absolute_difference_in_changes_between_members_as_percent_of_their_mean_size": 5.5}, "RPBE against r²SCAN+rVV10": {"on_each_member's_sign": {"agree": 2, "disagree": 0}, "on_each_pair's_order": {"agree": 1, "disagree": 0}, "mean_difference": 0.715, "mean_absolute_difference_as_percent_of_the_mean_size": 38.5, "mean_absolute_difference_in_changes_between_members_as_percent_of_their_mean_size": 49.1}, "ωB97M-V on a cluster against r²SCAN+rVV10": {"on_each_member's_sign": {"agree": 2, "disagree": 0}, "on_each_pair's_order": {"agree": 1, "disagree": 0}, "mean_difference": -0.095, "mean_absolute_difference_as_percent_of_the_mean_size": 5.1, "mean_absolute_difference_in_changes_between_members_as_percent_of_their_mean_size": 1.8}}}]}